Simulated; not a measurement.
{"material": "amorphous Si₅₅Ge₃₄Ca₁₁ oxide", "family": "silicate glasses and oxynitrides", "design": {"base": "Si", "second": "Ca", "second_percent": 11, "third": "Ge", "third_percent": 34, "fourth": null, "fourth_percent": 0, "nitrogen": 0}, "nominal_atomic_percent": {"Ca": 3.81, "Ge": 11.76, "O": 65.4, "Si": 19.03}, "method": "One cell of this glass, which learned potentials quenched from the melt and DFT then relaxed. One cell's values scatter about the glass's. Springs kept the hot anions from pairing. So fast a quench leaves more disorder than a real glass has, and the composition may really crystallise or unmix. VASP then calculated the cells in r²SCAN+rVV10 at one k-point, without spin. A cell counts as relaxed if no force is over 0.15 eV/Å. A learned potential proposes how the ions follow a strain or a field, and directions in which it slides are pinned. That can leave one cell's modulus a fifth too high. The moduli are Voigt's averages, an upper bound. Neighbours are counted within 1.32 times the cation's usual distance to its three nearest anions, and their means are over the cations. The mean bond length averages each kind of bond's median. The formation energy is from the elements' crystals and molecules, whose runs had their own cutoff and k-meshes, with no correction. The electrons' responses are plain r²SCAN's. The spectrum is of independent electrons on a finer mesh, with the empty bands raised by HSE06's shift. Tauc's line is fitted where α is 30,000 to 200,000 per cm, and no gap is given where it ends well below the cells' lowest transitions. The index is at 633 nm, from ε∞ in a finite field, with that spectrum's dispersion.", "check_against_measurements": {"summary": "Against measurements on dense films and bulk glasses of oxides and oxynitrides, this method's mean error, and its root-mean-square error in a change, were: density 1% low and 5% (45 cases); Young's modulus 18% low and 21% (29 cases); index 1% high and 3% (34 cases); dielectric constant κ 3% low and 37% (76 cases); Tauc gap 13% low and 23% (31 cases, and 1 with no value). Over amorphous materials of all sorts, they were 1% high and 2% for 50 bond lengths, and 1% high and 13% for 53 coordination numbers. No formation energy or thermal conductivity was compared.", "properties": {"density": {"bar": "met", "least_change_taken_as_resolved": "12%"}, "Young's modulus": {"bar": "missed, with an error in a change of 21% (23% among films), against a bar of 11% and 64% for predicting no change", "least_change_taken_as_resolved": "26%"}, "refractive index": {"bar": "missed, with an error in a change of 4.1% among films, against a bar of 3.5% and 19% for predicting no change", "least_change_taken_as_resolved": "7%"}, "dielectric constant κ": {"bar": "missed, with an error in a change of 37% (45% among films), against a bar of 15% and 90% for predicting no change", "least_change_taken_as_resolved": "45%"}, "Tauc gap": {"bar": "missed, with an error in a change of 23%, against a bar of 9% and 39% for predicting no change", "least_change_taken_as_resolved": "26%"}, "mean bond length": {"bar": "missed, with an error in a change of 2.7% among films, against a bar of 2% and 22% for predicting no change", "least_change_taken_as_resolved": "4%"}, "mean coordination number": {"bar": "missed, with an error in a change of 13% (15% among films), against a bar of 10% and 69% for predicting no change", "least_change_taken_as_resolved": "17%"}}}, "atoms_in_the_cell": {"Ca": 4, "Ge": 12, "O": 66, "Si": 19}, "density_g_per_cm3": 2.998, "youngs_modulus_gpa": 63.935, "mean_coordination": 4.257, "mean_bond_length_angstrom": 1.787, "formation_energy_ev_per_atom": -2.574, "bulk_modulus_gpa": 35.175, "shear_modulus_gpa": 26.705, "failures": [], "structure_from_the_learned_potential": {"cubic_cell_side_angstrom": 11.375, "positions_angstrom": {"Ca": [[11.142, 8.034, 9.21], [1.049, 9.365, 5.52], [6.974, 6.389, 3.469], [3.651, 4.457, 7.91]], "Ge": [[9.727, 10.924, 10.357], [6.474, 8.51, 6.334], [2.498, 6.751, 10.825], [9.351, 11.043, 7.217], [3.074, 7.59, 7.877], [9.541, 10.56, 2.991], [7.371, 0.457, 1.342], [3.114, 0.696, 4.2], [0.577, 0.255, 8.251], [6.521, 7.987, 10.848], [4.188, 6.858, 4.894], [3.992, 3.748, 4.149]], "O": [[7.739, 8.344, 5.02], [2.942, 8.636, 1.868], [6.85, 7.174, 7.351], [11.094, 11.106, 6.789], [3.37, 6.265, 0.867], [5.061, 5.362, 4.64], [9.696, 9.043, 2.151], [1.847, 10.99, 4.494], [9.241, 5.27, 5.74], [1.697, 3.91, 8.36], [8.888, 0.051, 8.851], [9.211, 7.135, 8.787], [9.144, 9.3, 6.975], [11.159, 3.649, 10.226], [7.908, 11.096, 2.874], [10.135, 6.947, 0.822], [9.951, 9.962, 4.588], [0.957, 5.941, 10.747], [4.875, 7.223, 2.972], [4.215, 0.672, 5.625], [4.684, 11.22, 9.126], [10.722, 0.359, 2.516], [1.439, 1.396, 1.191], [0.875, 10.181, 1.068], [11.312, 10.433, 9.357], [4.255, 8.773, 8.339], [3.247, 6.442, 9.273], [9.804, 6.013, 3.293], [2.643, 1.532, 10.099], [3.344, 10.705, 0.369], [11.146, 4.596, 1.306], [2.018, 8.467, 10.805], [6.277, 9.991, 7.252], [10.36, 7.592, 5.349], [3.695, 6.452, 6.69], [1.505, 8.212, 7.575], [5.063, 8.321, 5.351], [2.477, 7.293, 4.502], [11.327, 1.853, 8.395], [10.533, 4.314, 7.797], [10.74, 0.682, 11.252], [7.453, 4.522, 2.75], [2.733, 4.887, 3.543], [6.45, 9.356, 9.784], [2.803, 2.385, 3.893], [6.317, 1.943, 6.594], [0.486, 5.517, 4.897], [7.269, 2.152, 1.655], [5.303, 3.017, 3.246], [2.089, 3.681, 0.189], [8.722, 2.876, 6.634], [5.807, 11.212, 0.923], [7.72, 8.038, 0.754], [3.985, 1.814, 0.884], [8.314, 11.14, 0.079], [9.814, 9.147, 10.814], [6.789, 6.554, 9.883], [4.119, 2.045, 7.994], [4.173, 3.37, 5.922], [0.841, 6.592, 2.562], [4.086, 0.024, 2.883], [7.917, 4.953, 8.042], [5.061, 8.068, 0.399], [7.611, 2.311, 4.283], [8.386, 0.42, 5.993], [2.29, 0.069, 8.008]], "Si": [[10.795, 6.028, 1.975], [9.25, 8.778, 5.452], [4.316, 0.267, 1.323], [10.33, 6.025, 4.849], [9.094, 4.355, 7.106], [1.66, 6.017, 3.855], [7.734, 1.903, 5.821], [0.648, 4.416, 11.321], [4.723, 1.934, 6.455], [6.92, 3.065, 2.98], [0.253, 0.317, 1.163], [5.404, 9.852, 8.65], [3.439, 0.847, 8.87], [2.538, 2.124, 0.25], [2.292, 9.526, 0.687], [4.121, 7.541, 1.618], [0.233, 3.439, 8.656], [7.788, 6.517, 8.549], [9.315, 8.35, 0.755]]}}, "structure_relaxed_by_dft": {"cubic_cell_side_angstrom": 11.324, "positions_angstrom": {"Ca": [[11.075, 7.987, 9.12], [1.069, 9.315, 5.431], [6.974, 6.406, 3.352], [3.657, 4.452, 7.887]], "Ge": [[9.708, 10.864, 10.312], [6.447, 8.489, 6.305], [2.458, 6.716, 10.779], [9.314, 11.003, 7.182], [3.071, 7.579, 7.826], [9.488, 10.512, 2.993], [7.332, 0.416, 1.354], [3.078, 0.705, 4.141], [0.597, 0.24, 8.204], [6.479, 7.962, 10.814], [4.184, 6.84, 4.845], [4.002, 3.753, 4.112]], "O": [[7.717, 8.299, 4.994], [2.885, 8.6, 1.871], [6.789, 7.138, 7.321], [11.058, 11.043, 6.741], [3.351, 6.236, 0.867], [5.077, 5.338, 4.598], [9.673, 8.997, 2.146], [1.775, 10.977, 4.395], [9.19, 5.218, 5.746], [1.697, 3.928, 8.356], [8.853, 0.068, 8.82], [9.146, 7.087, 8.754], [9.099, 9.252, 6.967], [11.125, 3.564, 10.216], [7.83, 11.001, 2.903], [10.053, 6.881, 0.825], [9.944, 9.891, 4.572], [0.915, 5.902, 10.718], [4.838, 7.217, 2.971], [4.133, 0.664, 5.602], [4.699, 11.194, 9.125], [10.618, 0.407, 2.502], [1.441, 1.411, 1.219], [0.831, 10.157, 1.088], [11.277, 10.37, 9.312], [4.264, 8.74, 8.334], [3.209, 6.423, 9.226], [9.737, 5.976, 3.305], [2.635, 1.539, 10.068], [3.301, 10.655, 0.354], [11.081, 4.537, 1.336], [1.958, 8.43, 10.76], [6.268, 9.981, 7.218], [10.33, 7.533, 5.364], [3.692, 6.425, 6.645], [1.506, 8.218, 7.514], [5.02, 8.322, 5.338], [2.453, 7.283, 4.48], [11.302, 1.843, 8.309], [10.471, 4.306, 7.82], [10.715, 0.713, 11.176], [7.416, 4.528, 2.641], [2.747, 4.899, 3.5], [6.473, 9.332, 9.746], [2.806, 2.4, 3.81], [6.279, 1.93, 6.476], [0.49, 5.459, 4.873], [7.246, 2.118, 1.624], [5.325, 2.971, 3.261], [2.106, 3.691, 0.218], [8.692, 2.825, 6.651], [5.784, 11.112, 0.889], [7.671, 7.994, 0.782], [3.997, 1.8, 0.887], [8.341, 11.041, 0.152], [9.776, 9.076, 10.75], [6.719, 6.519, 9.857], [4.118, 2.044, 7.956], [4.118, 3.37, 5.89], [0.813, 6.57, 2.55], [4.09, 11.318, 2.868], [7.835, 4.908, 8.025], [5.014, 8.073, 0.402], [7.678, 2.356, 4.232], [8.363, 0.404, 5.923], [2.314, 0.05, 7.983]], "Si": [[10.719, 5.978, 1.98], [9.227, 8.724, 5.447], [4.302, 0.241, 1.305], [10.281, 5.968, 4.857], [9.037, 4.314, 7.117], [1.649, 5.999, 3.834], [7.724, 1.896, 5.762], [0.639, 4.376, 11.299], [4.682, 1.929, 6.401], [6.927, 3.064, 2.935], [0.234, 0.354, 1.172], [5.411, 9.83, 8.626], [3.444, 0.852, 8.847], [2.543, 2.131, 0.272], [2.235, 9.488, 0.686], [4.079, 7.524, 1.615], [0.24, 3.418, 8.636], [7.717, 6.475, 8.524], [9.271, 8.303, 0.753]]}}, "run_times": ["melt and quench on the learned potential PET-MAD-S 1.6 (with VASP's single points, to correct its pressure), 6 runs (98 to 101 atoms): 4,382 to 7,487 s each on 4 vCPUs (Intel Xeon).", "r²SCAN+rVV10 relaxation in VASP, 6 runs (98 to 101 atoms): 880 to 2,944 s each on 16 vCPUs (AMD EPYC, Intel Xeon).", "r²SCAN response to a field in VASP, 4 runs (98 to 101 atoms): 2,046 to 3,010 s each on 16 vCPUs (AMD EPYC).", "r²SCAN+rVV10 force constants in VASP, 4 runs (98 to 101 atoms): 1,002 to 3,490 s each on 16 vCPUs (AMD EPYC, Intel Xeon).", "r²SCAN+rVV10 elastic constants in VASP, 5 runs (98 to 101 atoms): 1,752 to 2,816 s each on 16 vCPUs (AMD EPYC).", "HSE06 levels in VASP, 4 runs (98 to 101 atoms): 217 to 312 s each on 16 vCPUs (AMD EPYC).", "r²SCAN optical spectrum in VASP, 4 runs (98 to 101 atoms): 459 to 1,282 s each on 16 vCPUs (AMD EPYC, Intel Xeon).", "r²SCAN response to a field in VASP (again, by damped steps, as the Born charges had missed their sum rule), 3 runs (98 to 101 atoms): 3,251 to 5,839 s each on 16 vCPUs (AMD EPYC).", "r²SCAN+rVV10 elastic constants in VASP, with no result: 2,657 s on 16 vCPUs (AMD EPYC)."]}